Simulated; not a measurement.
{"formula": "RbBS2", "space_group": "R-3c", "property": "electric field gradients and quadrupole couplings", "method": {"name": "r²SCAN+rVV10", "program": "dft", "known_error": "In our tests on 74 crystals, 83 quadrupole couplings of various elements lay typically 10% from the measured ones, and within 25% four times in five, though small ones can be far off."}, "notes": ["The gradients are for atoms at rest. Vzz is the tensor's principal value of largest size. A coupling is the size of eQVzz/h, for the isotope's tabulated quadrupole moment Q (Stone, IAEA, INDC(NDS)-0833, 2021). A site's number counts its element's sites in the structure's order.", "The remaining notes are on the crystal's structure and ground state.", "The gap in r²SCAN+rVV10 is typically 20 to 30% too narrow, by our tests."], "caution": "Some of these results are doubtful; see the notes after them.", "values": {"sites": {"Rb": {"Vzz_1e21_V_per_m2": -0.66, "asymmetry": 0.67, "isotope": "87Rb", "quadrupole_coupling_size_MHz": 2.14, "highest_NQR_line_MHz": 1.15}, "B": {"Vzz_1e21_V_per_m2": 2.35, "asymmetry": 0.4, "Vzz_axis": "along c", "isotope": "11B", "quadrupole_coupling_size_MHz": 2.31, "highest_NQR_line_MHz": 1.18}, "S1": {"Vzz_1e21_V_per_m2": -9.91, "asymmetry": 0.83, "isotope": "33S", "quadrupole_coupling_size_MHz": 16.6, "highest_NQR_line_MHz": 9.23}, "S2": {"Vzz_1e21_V_per_m2": 9.87, "asymmetry": 0.3, "isotope": "33S", "quadrupole_coupling_size_MHz": 16.6, "highest_NQR_line_MHz": 8.41}}}, "structure": {"cell": {"a": 15.908, "c": 8.702}, "sites": [["Rb", "18e", 0.4472, 0, 0.25], ["B", "18e", 0.1132, 0, 0.25], ["S", "18e", 0.2246, 0, 0.25], ["S", "18e", 0.8828, 0, 0.25]], "relaxed_in": "r²SCAN+rVV10", "starting_structure": "a measured one from the Crystallography Open Database"}, "ground_state": {"method": "r²SCAN+rVV10", "program": "dft", "energy_above_hull_meV_per_atom": 0, "magnetic_order": "none"}, "notes_on_the_results": {"notes": ["By Löwdin's projections, B's p orbital along the axis of Vzz holds 0.64 electrons, and the two across it 0.83 each on average. These counts move charge from anions to cations, so they compare only between sites with like neighbours, and to about 0.03 electron. In our tests an imbalance of under 0.2 electron followed the gradient poorly.", "Where the asymmetry is near 1, Vzz's sign and axis say little."]}, "run_times": {"this_property": ["r²SCAN+rVV10 single point with electric field gradients (24 atoms, 80 k-points): 11 s on 16 vCPUs (AMD EPYC).", "r²SCAN+rVV10 single point (24 atoms, 80 k-points): 14 s on 16 vCPUs (AMD EPYC).", "Together these used 6.7 vCPU-minutes."]}}